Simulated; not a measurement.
{"series": "Ru adatoms on monoclinic HfO₂(-111), with different endings", "what_changes": "the surface's ending", "about": "These values are gathered from the members' own records, and the series may have further members that aren't given here. A pair of members is compared in the methods that have both. The methods disagree on it if two put it in opposite orders, each by more than any stated margin, and it's otherwise too close to tell if one is within that margin. Signs are counted likewise. A percentage is null where the mean size is within the margin. Agreement between methods doesn't show that they're right.", "quantities": [{"quantity": "adsorption energy, in eV", "methods_and_checks": ["Plane-wave PAW in the DFT code. Sites and paths were searched on a learned potential that was corrected to each member's first method, and were converged in every semilocal one, while any hybrid's values are single points. An adsorption energy is from the clean slab and the free atom, and is negative where the atom binds. Against 26 measured adsorption energies of metal atoms, nearly all on metals, r²SCAN+rVV10's median error is 26% (0.53 eV; always guessing the measured median gives 15%), and it binds too strongly in 21. That misses our mark of 10%."], "members": [{"member": "bare monoclinic HfO₂(-111)", "note": "Its own record lists a doubt, and the adatom is only metastable on the surface. A rearranged structure has an adsorption energy of -3.31 eV in r²SCAN+rVV10.", "r²SCAN+rVV10": -2.915, "rev-vdW-DF2": -3.086, "PBEsol": -3.633, "HSE06+D3(BJ)": -2.64}, {"member": "hydroxylated monoclinic HfO₂(-111), with 2.3 terminal OH and 2.3 bridging OH per nm²", "note": "Its own record lists a doubt. Its lowest site has opened a bond of the surface's caps.", "r²SCAN+rVV10": -3.193, "rev-vdW-DF2": -3.324, "PBEsol": -3.711, "HSE06+D3(BJ)": -2.71}], "agreement": {"margin": 0.02, "all methods": {"on_each_member's_sign": {"agree": 2, "disagree": 0}, "on_each_pair's_order": {"agree": 1, "disagree": 0}}, "rev-vdW-DF2 against r²SCAN+rVV10": {"on_each_member's_sign": {"agree": 2, "disagree": 0}, "on_each_pair's_order": {"agree": 1, "disagree": 0}, "mean_difference": -0.151, "mean_absolute_difference_as_percent_of_the_mean_size": 4.9, "mean_absolute_difference_in_changes_between_members_as_percent_of_their_mean_size": 14.4}, "PBEsol against r²SCAN+rVV10": {"on_each_member's_sign": {"agree": 2, "disagree": 0}, "on_each_pair's_order": {"agree": 1, "disagree": 0}, "mean_difference": -0.618, "mean_absolute_difference_as_percent_of_the_mean_size": 20.2, "mean_absolute_difference_in_changes_between_members_as_percent_of_their_mean_size": 71.9}, "HSE06+D3(BJ) against r²SCAN+rVV10": {"on_each_member's_sign": {"agree": 2, "disagree": 0}, "on_each_pair's_order": {"agree": 1, "disagree": 0}, "mean_difference": 0.379, "mean_absolute_difference_as_percent_of_the_mean_size": 12.4, "mean_absolute_difference_in_changes_between_members_as_percent_of_their_mean_size": 74.8}}}]}